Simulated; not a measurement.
{"formula": "Y4ZrSi3", "space_group": "P-31m", "property": "orbital make-up of the electronic states", "method": {"name": "r²SCAN, with Löwdin's projections of the states", "program": "our DFT code", "known_error": "In our tests on 61 crystals, our DFT code and VASP agreed within 0.05 eV on a centre and 1 point on a share nine times in ten, but another choice of orbitals often changes a share by 10 to 60% of itself, and typically moves a centre by 0.1 eV, or by 0.3 for an early metal's d and 0.7 for a metal's p."}, "notes": ["Our DFT code projects the states on free atoms' orbitals, made orthogonal by Löwdin's method, and our own script averages over energy, so counts and shares are approximate.", "A shell's centre is the mean energy of the middle 80% of its filled states, over all its element's atoms, and its marks are the means around their 10% and 90% points. Its count includes its share of the bonds, so a formally empty shell has one too.", "Energies are from the Fermi level, and states are counted down to −17 eV. A shell may have gaps between its marks, so its centre is a mean and needn't be a level. Weight in a distant band can pull a mark far out, and the centre too.", "Densities of states are of both spins, and are converged to about 5%, except beside narrow peaks and in dips. Those at the Fermi level are averaged over about 0.1 eV, so beside a steep edge they take in its tail.", "The rest of the states lies in shells that aren't named, such as most elements' outer s, or in no orbital, as between the atoms. Most metals' empty p shells aren't projected on, so their neighbours' counts and shares take in part of that weight.", "The d shell of Y is wide enough to take in part of the neighbours' states, so its weight in the filled states and at the Fermi level can be too high."], "caution": "The crystal's structure or ground state is in some doubt; see the notes after the results.", "values": {"filled_shells": {"Y 4d": {"electrons_per_atom": 2.1, "centre_eV": -1.76, "lower_mark_eV": -5.8, "upper_mark_eV": -0.3}, "Zr 4d": {"electrons_per_atom": 3.0, "centre_eV": -1.78, "lower_mark_eV": -5.2, "upper_mark_eV": -0.2}, "Si 3p": {"electrons_per_atom": 3.2, "centre_eV": -2.23, "lower_mark_eV": -3.7, "upper_mark_eV": -1.0}}, "states_at_the_fermi_level_per_eV_per_atom": 0.52, "mean_states_per_eV_per_atom_in_ranges_from_the_fermi_level": {"−1.5 to 0 eV": 0.72, "−0.3 to 0 eV": 0.63, "0 to 0.3 eV": 0.66, "0 to 1.5 eV": 0.7}, "shares_at_the_fermi_level_percent": {"Y 4d": 52, "Zr 4d": 33, "Si 3p": 9, "the rest": 6}, "states_at_the_fermi_level_per_eV_per_atom_of_its_element": {"Y 4d": 0.54, "Zr 4d": 1.39, "Si 3p": 0.12}}, "structure": {"cell": {"a": 8.347, "c": 6.223}, "sites": [["Y", "2c", "1/3", "2/3", 0], ["Y", "6k", 0.2455, 0, 0.2564], ["Zr", "2d", "1/3", "2/3", 0.5], ["Si", "6k", 0.3987, 0, 0.724]], "relaxed_in": "r²SCAN", "starting_structure": "a calculated one from the Materials Project"}, "ground_state": {"method": "r²SCAN", "program": "our DFT code", "energy_above_hull_meV_per_atom": 38, "magnetic_order": "ferromagnetic", "kind_of_order_is_decided_in_this_method": false}, "notes_on_the_results": {"notes": ["Within 1.5 eV of the Fermi level the density of states, per eV and atom and averaged over about 0.1 eV, is highest (1.21) at −1.05 eV. It stays above half of that from −2.53 to −0.93 eV, which reaches beyond those 1.5 eV. Within 1.5 eV of the Fermi level it is lowest (0.20) at −0.75 eV.", "The remaining notes are on the crystal's structure and ground state.", "DFT often gives a metal weak moments that the real one lacks, so this one's may not be real."]}, "run_times": {"this_property": ["Our DFT code, r²SCAN single point with density of states, 2 runs (16 atoms, 891-point k-mesh for the density of states, spin-polarised): 71 s (150 k-points) and 2.0 min (576 k-points) on 16 vCPUs (AMD EPYC)."]}}